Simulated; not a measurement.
{"formula": "Ba3ZnSi3", "space_group": "Imm2", "property": "plasma frequency and Fermi velocity", "method": {"name": "r²SCAN", "program": "The DFT code and BoltzTraP2 26.3.1", "known_error": "In our tests on 28 metals, its plasma frequencies missed the measured ones by 13% in the median and were mostly too high, most of all in the magnets Fe and FeSn, at 1.7 and 2.6 times the measured."}, "notes": ["BoltzTraP2 interpolated the bands from 507 irreducible k-points. The sums over the Fermi surface are at 300 K, without spin–orbit coupling. The plasma frequency is Drude's, unscreened. All electrons are taken to have one mean free path λ, which isn't calculated. Correlations that make electrons heavier are left out."], "structure": {"cell": {"a": 4.231, "b": 5.012, "c": 19.593}, "sites": [["Ba", "2a", 0, 0, 0], ["Ba", "2a", 0, 0, 0.3655], ["Ba", "2b", 0, 0.5, 0.6774], ["Zn", "2b", 0, 0.5, 0.2446], ["Si", "2a", 0, 0, 0.5496], ["Si", "2a", 0, 0, 0.8094], ["Si", "2b", 0, 0.5, 0.1184]], "relaxed_in": "r²SCAN", "starting_structure": "a calculated one from the Alexandria database"}, "values": {"plasma_frequency_eV": 1.64, "rms_fermi_velocity_1e5_m_per_s": 3.96, "resistivity_times_mean_free_path_1e-16_ohm_m2": 84.6, "lowest_plasma_frequency_eV": 0.33, "highest_plasma_frequency_eV": 2.45, "resistivity_times_mean_free_path_along_best_axis_1e-16_ohm_m2": 40.7, "resistivity_times_mean_free_path_along_worst_axis_1e-16_ohm_m2": null}, "ground_state": {"method": "r²SCAN", "program": "dft", "energy_above_hull_meV_per_atom": 12, "magnetic_order": "none"}, "notes_on_the_results": {"notes": ["The plasma frequency is 2.45 eV along a, 1.39 along b and 0.33 along c, with a root mean square of 1.64. On their own k-mesh, these sums have 0.19 states per eV and atom at the Fermi level.", "The resistivity times λ is 40.7 × 10⁻¹⁶ Ω m² along a, 97.3 along b and 1700 along c, with a harmonic mean of 84.6. A product of over 999 isn't given as a value, since it is only rough, and the k-mesh's noise can make it far too low."]}, "run_times": {"this_property": ["r²SCAN single point with band energies (7 atoms, 200 k-points, bands at 73 k-points): 13 s on 4 vCPUs (AMD EPYC).", "r²SCAN single point with band energies, 4 runs (7 atoms, 200 k-points): from 12 s (bands at 507 k-points) to 17 s (bands at 320 k-points) on 16 vCPUs (AMD EPYC), summing to 59 s.", "BoltzTraP2, band interpolation and Boltzmann transport, 3 runs (7 atoms, 4 bands): from 2 s (73 irreducible k-points) to 3 s (507 irreducible k-points) on 4 vCPUs (Intel Xeon), summing to 7 s.", "Together these used 17 vCPU-minutes."]}}